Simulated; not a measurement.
{"formula": "CaSnF6", "space_group": "R-3", "property": "point defect", "of": {"defect": "interstitial Sn"}, "method": {"name": "r²SCAN supercell at one k-point, searched from several starting structures in PBEsol, corrected for its size, and set against HSE06's band edges", "program": "VASP 6.6.1, with our DFT code for the band edges and the permittivity, and pydefect 0.10.1 for the correction"}, "notes": ["Charges from +4 to 0 were calculated, in a supercell of 48 atoms whose images lie 10.0 Å apart. There, at one mean-value k-point, away from Γ, VASP relaxed 19 defect structures with PBEsol, and then, with r²SCAN, the best at each charge that the defect held. A relaxation stops, often at its first step in the second functional, once it is predicted to gain under 4 meV more in the first or 8 meV in the second, and that gain is counted. One that runs out of steps may have up to 50 meV left. The size correction (after Kumagai and Oba) uses a static permittivity of 4.6 to 4.9 by axis.", "Each charge's spin was chosen at a k-point that splits degenerate levels, and in PBEsol unless another came close there, so a higher one may be the true one. Only its likeliest places were calculated, so a lower one may have been missed. Only the nearest neighbours are listed, so longer bonds may be left out.", "The remaining notes are on the crystal's structure and ground state.", "The gap of a halide in r²SCAN is typically 25 to 35% too narrow, by our tests."], "caution": "Some of these results are doubtful; see the notes after them.", "structure": {"cell": {"a": 5.678, "c": 14.707}, "sites": [["Ca", "3a", 0, 0, 0], ["Sn", "3b", 0, 0, 0.5], ["F", "18f", 0.0237, 0.4214, 0.2442]], "relaxed_in": "r²SCAN", "starting_structure": "a calculated one from the Materials Project"}, "values": {"stable_charges": null, "transition_levels": null, "formation_energy_with_fermi_level_at_valence_band_top_eV": null, "formation_energy_with_fermi_level_in_mid_gap_eV": null}, "ground_state": {"method": "r²SCAN", "program": "our DFT code", "energy_above_hull_meV_per_atom": 0, "magnetic_order": "none"}, "notes_on_the_results": {"notes": ["The band edges are HSE06's, by our DFT code, 8.1 eV apart. Aligned by the mean electrostatic potential, HSE06's valence-band top lies 1.12 eV below r²SCAN's, and its conduction-band bottom 0.32 eV above r²SCAN's, whose gap is 6.71 eV with the supercell's settings. These values leave out spin–orbit coupling, which hardly changes the ground state's gap. Unless it is said below, a deep level stays put while those edges move, so its depth changes by that edge's shift.", "The defect's levels aren't settled, since at a charge of +4 and 0 the whole cell rearranged. Started from the same rearrangement, the perfect supercell gains nothing that matters in PBEsol, so the rearrangement is the defect's own, and reaches too far for this cell.", "The study goes on without counting those runs of the defect, so none of the numbers below is settled. That leaves no calculated state at a charge of 0, though one there may be stable. It may lie far lower, so any formation energy below may be far too high, and any charge beyond those that were calculated is a guess. As the Fermi level rises through the gap, the defect's charge goes from +4 to +3, then +2, then +1, then 0. (+4/+3) lies 1.02 eV above the valence-band top and 7.13 eV below the conduction-band bottom. (+3/+2) lies 1.35 eV above the valence-band top and 6.80 eV below the conduction-band bottom. (+2/+1) lies 5.67 eV above the valence-band top and 2.47 eV below the conduction-band bottom. (+1/0) isn't settled: at a charge of 0, a state that holds its electron may be missing. It isn't known whether the defect can turn negative.", "At a charge of +2, it has 9 F at 2.41 to 2.88 Å. At a charge of +1, with one unpaired electron and 50% of the atoms' spin on one Sn, it has 6 F at 2.24 to 2.51 Å. At a charge of +3, with one unpaired electron and 53% of the atoms' spin on one Sn, it has 7 F at 2.20 to 2.64 Å. At a charge of +4, it has 6 F at 1.99 to 2.06 Å, and one Ca atom has moved 0.8 Å away from it.", "Formation energy, not settled: −0.60 eV with the Fermi level in mid-gap (−11.12 eV at the valence-band top and 4.82 eV or less at the conduction-band bottom), under the conditions of growth that favour the defect most, with a chemical potential, counted from the element at 0 K, of −0.67 eV for Sn, in equilibrium with solid CaSn₂F₆ from the Materials Project. Under the conditions that favour it least, it costs 8.80 eV more. Where the energy is below zero, the defect would form until it had moved the Fermi level.", "At a charge of +1 the defect can capture a hole from the valence-band top, which frees 5.67 eV. Its luminescence isn't settled, since its levels aren't, so these numbers are only for information. The atoms then move, by 7.7 amu^½ Å in mass-weighted distance, and give 2.41 eV to phonons, so the emission peaks at 3.27 eV. Of that relaxation, 0.57 eV is the correction for the cell's size, mostly for the ions' polarisation beyond it. The motion and its forces are only those within the cell. By the forces that set off that motion, the phonons' mean energy is 46 meV, and so the Huang–Rhys factor is 52. That makes the band 0.78 eV wide at half its height in the cold, and 0.93 eV at 300 K. The two states' parabolas cross 1.1 eV up, which is the classical barrier to capture without light. Any error in HSE06's gap passes into these energies.", "At a charge of +4 and 0 at least one starting structure didn't settle, or rearranged the whole cell, and is left out.", "These further numbers aren't settled. States at a charge of +4 and 0 aren't counted, since the whole cell rearranged. If they are counted, then by r²SCAN's own states, at +4, +3, +2, +1 and 0, (+4/+2) lies 2.04 eV above the valence-band top, the metastable (+1/0) lies 3.00 eV below the conduction-band bottom and (+2/0) lies 2.74 eV below the conduction-band bottom."], "on_the_method": {"known_error": "This sort of defect wasn't checked systematically, but donors' levels deeper than 0.1 eV were 0.4 eV from measured ones on average, and anion vacancies' 0.6 eV; formation energies were 0.5 eV off for Schottky and Frenkel pairs, nearly all in halides, and a like calculation of neutral oxygen vacancies was 0.8 eV off."}}, "run_times": {"this_property": ["Our DFT code, r²SCAN single point (8 atoms, 4×4×4 k-mesh): 5 s on 4 vCPUs (AMD EPYC).", "Our DFT code, HSE06 single point (8 atoms, 50 k-points): 15 s on 16 vCPUs (AMD EPYC).", "Our DFT code, r²SCAN single point with band energies (8 atoms, 5×5×5 k-mesh, bands at 4 k-points): 6 s on 4 vCPUs (AMD EPYC).", "Our DFT code, r²SCAN DFPT Γ-point phonons, permittivity and Born charges with their ground state (8 atoms, 4×4×4 k-mesh, further k-points of its own for the field's response): 10 s on 16 vCPUs (AMD EPYC).", "pydefect, finite-size charge corrections, 21 runs: 2 to 3 s each on 4 vCPUs (AMD EPYC), summing to 55 s.", "Its runs, timed or not, include those on the perfect crystal, and any on an element, but not those behind its hull of competing phases."]}}